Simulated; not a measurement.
{"material": "amorphous SiO₂/largely crystalline HfO₂ with an oxide layer of 50% Ce and 50% Gd", "family": "dipole layers between amorphous silica and largely crystalline hafnia", "design": {"dopant": "Ce", "codopant": "Gd", "share": 50}, "added_cations_1e14_per_cm2": {"Ce": 3.63, "Gd": 3.63}, "method": "Learned potentials made this structure. NEP89 quenched the two films, and PET-MAD relaxed them, and then, with every mass set to 25 u, melted the middle of the stack at 5000 K, held it at 3200 K for 4.5 ps, cooled it to 1400 K in 9 ps and then to 100 K, and relaxed it. r²SCAN in VASP at 420 eV (PAW, Γ point, dipole correction) then relaxed it for up to 12 steps, towards 0.12 eV/Å. Atoms tagged 0 stayed where the potentials put them, and those tagged 2 moved as one body. A threshold shift is the vacuum step of a blank, which is the same stack with a layer of HfO₂, less this stack's. The learned potential is poor for open 4f shells, so it melted Y in place of Gd, and only the DFT relaxation tells the two apart. There Gd is trivalent, with its 4f electrons held in the core, so their levels are left out of the gap. Our DFT code has no PAW file of Eu, Gd or Yb with 4f in the core, so VASP calculated these cells. The undoped ones are our DFT code's.", "check_against_measurements": "This method missed its check: for six elements, differences between mean shifts were 0.32 V off, where 0.25 was allowed and predicting no change gives 0.44. That supports a large change's direction, and not its size. The other quantities are unchecked. No measured shift was compared for Ce. Measured with Gd alone, in other stacks: about −0.35 V from a cap of unknown dose, though +0.11 V without the gate's silicon overlayer (Caraveo-Frescas et al., Applied Physics Letters, 2012).", "limits": "There is no silicon channel, gate metal or fixed charge, and the layer was put at the interface by hand. The potentials have no explicit long-range electrostatics. PET-MAD's energies favour large dipoles more than r²SCAN's do, so it probably exaggerates differences between layers. The slab's free faces can set its gap. The melt's height is fixed by an assumed volume for each oxide, which the added thickness mostly repeats.", "note": "This is one small glass. Its step scatters from glass to glass by 0.6 to 1.2 V, depending on the layer, so only the mean of many is a prediction. A state's shares are of its weight inside VASP's PAW spheres, and another division would give other shares.", "zero_of_the_shifts": "The blank only adds HfO₂ to HfO₂, which should shift nothing, yet its vacuum step lies 0.26 ± 0.05 V from that of the stack with no layer, for an unknown cause. So the zero of these shifts is unsure by about that much, and those from the blank were mostly more negative than the measured ones.", "threshold_shift_of_all_cells_V": {"mean": -0.372, "standard_error": 0.061, "cells": 125, "mean_from_the_stack_with_no_layer": -0.116}, "r2SCAN": {"vacuum_step_hafnia_less_silica_eV": -1.079, "slab_gap_eV": 1.497, "highest_filled_state_shares": {"Si": 0.0, "O": 0.57, "Hf": 0.0, "Ce": 0.42, "Gd": 0.0}, "lowest_empty_state_shares": {"Si": 0.0, "O": 0.01, "Hf": 0.0, "Ce": 0.99, "Gd": 0.0}, "threshold_shift_V": 0.457, "largest_force_left_eV_per_angstrom": 0.184, "dopants": {"Ce": {"effective_coordination_number": 4.08, "oxygen_bond_angstrom": 2.121, "share_of_its_oxygens_on_Si": 0.24, "share_of_its_oxygens_on_Hf": 0.65}, "Gd": {"effective_coordination_number": 5.36, "oxygen_bond_angstrom": 2.293, "share_of_its_oxygens_on_Si": 0.6, "share_of_its_oxygens_on_Hf": 0.45}}, "Si_O_Si_bridges": 39, "oxygens_on_one_Si": 18, "O_O_bonds": 0}, "structure_from_the_learned_potentials": {"cell_angstrom": [10.5, 10.5, 30.0], "elements": "Si O O Si Si O O O O Si O O O Si O Si O Si O O O O Si O Si Si Si Si O O Si O O O Si Si Si Si O O O O Si O O O Si O O O O O O O O Si O O O O O O O O O Si O Si O Si O Si O O O Hf O O Hf O Hf Hf Hf O O Hf Hf O Hf O O O Hf O Hf O O O O O Hf Hf O O Hf O Hf O O O O O O Hf Hf O O Hf O O O O O Hf O Hf O O O Hf O Hf O O O Hf Hf O O Hf O O O O O O O O O O Ce O O Ce Ce Gd O O Gd O Gd O O O Gd Ce", "tags": "0111101011101010110111000111001100110100100001010011111111011110001000012122112121212112222112111121222122111121111221221211222222122112121121211111111111111111111111", "positions_angstrom": [[6.169, 8.598, 8.771], [0.469, 10.197, 12.005], [9.901, 3.195, 9.95], [9.534, 0.464, 11.989], [7.601, 6.08, 16.426], [3.147, 6.063, 7.011], [7.629, 5.735, 14.863], [7.966, 6.501, 6.268], [5.517, 7.973, 10.125], [7.137, 9.139, 16.49], [9.848, 1.76, 13.091], [3.481, 0.656, 8.431], [5.32, 3.407, 17.729], [1.668, 5.991, 7.702], [4.736, 0.02, 14.204], [1.436, 3.488, 6.402], [2.27, 9.12, 13.602], [1.9, 10.425, 12.689], [7.749, 8.847, 8.962], [8.991, 5.432, 17.073], [5.139, 1.149, 10.445], [5.807, 6.013, 12.124], [9.06, 3.06, 6.748], [9.16, 4.525, 7.392], [2.323, 1.757, 8.619], [10.107, 4.116, 11.274], [5.581, 9.093, 14.039], [0.871, 6.932, 10.459], [2.502, 4.258, 5.389], [5.231, 5.897, 5.611], [8.742, 7.792, 9.743], [8.797, 4.211, 12.166], [0.892, 1.212, 9.14], [1.892, 6.64, 9.181], [6.268, 7.429, 11.472], [0.761, 2.554, 13.473], [6.396, 6.218, 6.755], [1.758, 7.533, 13.463], [6.425, 4.864, 7.692], [9.197, 1.808, 7.781], [7.822, 7.69, 16.618], [5.918, 7.503, 7.611], [6.14, 3.351, 7.115], [2.119, 2.193, 7.066], [5.834, 2.175, 8.185], [2.91, 2.509, 9.976], [3.899, 4.96, 6.039], [6.964, 9.447, 14.86], [10.445, 3.09, 5.808], [4.702, 3.563, 6.366], [2.912, 3.026, 18.498], [2.986, 0.266, 11.553], [0.11, 5.552, 10.762], [0.947, 3.545, 12.167], [5.941, 8.598, 12.563], [3.741, 1.629, 11.096], [4.071, 2.563, 12.38], [9.164, 0.806, 10.431], [7.493, 2.953, 6.233], [4.249, 1.048, 18.621], [7.852, 7.28, 11.02], [10.253, 8.13, 10.298], [1.842, 1.283, 13.613], [9.209, 6.753, 8.599], [0.376, 6.528, 6.781], [5.028, 0.92, 8.85], [8.379, 10.293, 12.807], [9.854, 1.72, 9.264], [5.696, 10.062, 8.35], [9.309, 6.097, 7.151], [1.32, 4.409, 7.762], [4.159, 2.362, 17.636], [7.361, 10.267, 22.793], [3.679, 5.121, 10.48], [2.108, 2.532, 24.559], [5.612, 3.903, 23.083], [2.87, 6.437, 13.932], [0.452, 8.832, 18.844], [3.863, 6.487, 24.186], [2.068, 8.882, 20.938], [2.111, 3.902, 23.086], [9.139, 4.971, 19.225], [9.11, 9.154, 23.086], [2.144, 3.664, 20.88], [5.614, 5.342, 24.61], [7.296, 2.276, 20.462], [0.395, 7.56, 20.49], [7.36, 7.742, 22.602], [0.363, 6.488, 24.186], [0.358, 7.74, 22.602], [9.111, 7.783, 24.559], [5.51, 1.083, 20.813], [2.016, 10.122, 19.139], [5.613, 0.092, 24.609], [2.069, 4.935, 19.092], [1.976, 5.107, 16.919], [7.288, 8.862, 19.065], [9.08, 1.21, 20.654], [2.108, 7.782, 24.561], [2.175, 1.072, 20.584], [2.11, 9.152, 23.087], [7.363, 6.488, 24.185], [3.856, 7.74, 22.603], [4.662, 4.258, 14.328], [0.361, 1.239, 24.184], [0.361, 10.266, 22.796], [0.329, 2.321, 20.478], [2.488, 7.692, 16.475], [0.376, 1.031, 18.84], [9.214, 6.368, 20.732], [0.357, 2.49, 22.6], [6.062, 5.768, 16.951], [7.488, 6.188, 18.999], [4.752, 2.219, 14.297], [7.416, 7.498, 20.534], [9.111, 0.092, 24.609], [3.855, 2.49, 22.6], [5.846, 4.997, 18.985], [0.363, 5.018, 22.796], [2.112, 0.091, 24.61], [0.293, 3.624, 18.852], [5.608, 2.533, 24.555], [2.139, 6.364, 20.612], [3.873, 7.449, 20.447], [2.114, 5.34, 24.611], [3.862, 1.239, 24.184], [9.108, 2.533, 24.555], [3.862, 5.017, 22.796], [5.609, 7.783, 24.557], [9.112, 3.904, 23.084], [5.454, 3.656, 20.727], [7.362, 1.24, 24.182], [3.86, 10.266, 22.796], [7.533, 3.692, 19.067], [5.614, 6.391, 20.601], [5.611, 9.154, 23.085], [3.837, 2.24, 20.533], [7.357, 2.492, 22.599], [3.898, 5.838, 18.796], [5.637, 10.094, 19.307], [9.112, 5.342, 24.609], [9.161, 8.884, 20.923], [7.362, 5.019, 22.794], [3.787, 8.949, 18.978], [4.822, 8.009, 14.975], [0.46, 7.31, 14.38], [3.831, 1.922, 16.108], [7.171, 0.937, 18.937], [9.231, 3.694, 20.96], [5.568, 8.872, 20.963], [0.983, 2.291, 16.834], [0.992, 3.36, 14.815], [0.417, 6.194, 18.811], [3.528, 4.998, 12.255], [9.041, 10.247, 18.966], [4.013, 6.037, 15.916], [9.832, 1.672, 16.075], [6.692, 2.356, 14.24], [8.285, 0.845, 14.717], [8.324, 10.2, 16.755], [3.626, 9.583, 16.175], [5.7, 9.563, 17.147], [1.736, 7.255, 11.817], [2.054, 0.167, 17.164], [7.051, 4.546, 13.33], [0.596, 6.723, 16.515]]}, "structure_after_r2SCAN": {"cell_angstrom": [10.5, 10.5, 30.0], "elements": "Si O O Si Si O O O O Si O O O Si O Si O Si O O O O Si O Si Si Si Si O O Si O O O Si Si Si Si O O O O Si O O O Si O O O O O O O O Si O O O O O O O O O Si O Si O Si O Si O O O Hf O O Hf O Hf Hf Hf O O Hf Hf O Hf O O O Hf O Hf O O O O O Hf Hf O O Hf O Hf O O O O O O Hf Hf O O Hf O O O O O Hf O Hf O O O Hf O Hf O O O Hf Hf O O Hf O O O O O O O O O O Ce O O Ce Ce Gd O O Gd O Gd O O O Gd Ce", "tags": "0111101011101010110111000111001100110100100001010011111111011110001000012122112121212112222112111121222122111121111221221211222222122112121121211111111111111111111111", "positions_angstrom": [[6.169, 8.598, 8.771], [0.504, 10.238, 11.968], [9.898, 3.222, 9.892], [9.563, 0.485, 11.962], [7.625, 6.324, 16.262], [3.147, 6.063, 7.011], [7.719, 5.986, 14.704], [7.966, 6.501, 6.268], [5.505, 8.025, 10.13], [7.15, 9.385, 16.431], [9.9, 1.817, 13.006], [3.481, 0.656, 8.431], [5.292, 3.698, 17.708], [1.668, 5.991, 7.702], [4.7, 0.203, 14.147], [1.436, 3.488, 6.402], [2.34, 9.205, 13.518], [1.939, 10.508, 12.629], [7.749, 8.847, 8.962], [9.005, 5.685, 16.94], [5.154, 1.211, 10.434], [5.779, 6.172, 12.138], [9.06, 3.06, 6.748], [9.16, 4.525, 7.392], [2.323, 1.757, 8.619], [10.127, 4.152, 11.201], [5.564, 9.283, 14.002], [0.866, 6.99, 10.419], [2.502, 4.258, 5.389], [5.231, 5.897, 5.611], [8.747, 7.811, 9.734], [8.84, 4.227, 12.127], [0.892, 1.212, 9.14], [1.892, 6.64, 9.181], [6.28, 7.565, 11.488], [0.805, 2.632, 13.348], [6.396, 6.218, 6.755], [1.798, 7.638, 13.353], [6.425, 4.864, 7.692], [9.197, 1.808, 7.781], [7.811, 7.925, 16.508], [5.918, 7.503, 7.611], [6.14, 3.351, 7.115], [2.119, 2.193, 7.066], [5.834, 2.175, 8.185], [2.918, 2.575, 9.92], [3.899, 4.96, 6.039], [6.944, 9.667, 14.803], [10.445, 3.09, 5.808], [4.702, 3.563, 6.366], [2.872, 3.374, 18.385], [2.998, 0.357, 11.478], [0.106, 5.619, 10.751], [0.993, 3.566, 12.015], [5.934, 8.768, 12.531], [3.754, 1.727, 11.054], [4.051, 2.683, 12.317], [9.156, 0.812, 10.414], [7.493, 2.953, 6.233], [4.169, 1.359, 18.486], [7.86, 7.355, 11.038], [10.26, 8.189, 10.242], [1.873, 1.368, 13.553], [9.209, 6.753, 8.599], [0.376, 6.528, 6.781], [5.028, 0.92, 8.85], [8.413, 10.342, 12.8], [9.854, 1.72, 9.264], [5.696, 10.062, 8.35], [9.309, 6.097, 7.151], [1.32, 4.409, 7.762], [4.106, 2.693, 17.525], [7.371, 10.722, 22.599], [3.954, 5.111, 10.308], [2.118, 2.986, 24.365], [5.622, 4.358, 22.89], [2.876, 6.533, 13.836], [0.467, 9.276, 18.738], [3.873, 6.941, 23.992], [2.098, 9.316, 20.767], [2.121, 4.356, 22.892], [9.146, 5.366, 19.097], [9.12, 9.608, 22.892], [2.145, 4.118, 20.709], [5.624, 5.796, 24.416], [7.278, 2.669, 20.292], [0.408, 7.98, 20.312], [7.37, 8.196, 22.408], [0.373, 6.943, 23.992], [0.368, 8.195, 22.408], [9.121, 8.237, 24.365], [5.506, 1.511, 20.623], [2.033, 10.565, 19.029], [5.623, 0.546, 24.415], [2.072, 5.325, 18.929], [1.911, 5.292, 16.771], [7.298, 9.239, 18.878], [9.081, 1.674, 20.469], [2.118, 8.236, 24.367], [2.205, 1.514, 20.484], [2.12, 9.607, 22.894], [7.373, 6.943, 23.991], [3.866, 8.195, 22.409], [4.681, 4.414, 14.198], [0.371, 1.693, 23.99], [0.371, 10.72, 22.602], [0.346, 2.753, 20.327], [2.415, 7.863, 16.344], [0.434, 1.434, 18.753], [9.232, 6.816, 20.554], [0.367, 2.944, 22.406], [6.118, 5.955, 16.795], [7.494, 6.556, 18.864], [4.732, 2.392, 14.217], [7.424, 7.905, 20.352], [9.121, 0.546, 24.416], [3.865, 2.944, 22.406], [5.852, 5.365, 18.852], [0.373, 5.472, 22.602], [2.122, 0.545, 24.416], [0.291, 4.021, 18.702], [5.618, 2.988, 24.361], [2.156, 6.806, 20.398], [3.874, 7.877, 20.273], [2.124, 5.795, 24.417], [3.872, 1.694, 23.99], [9.118, 2.988, 24.361], [3.872, 5.471, 22.602], [5.619, 8.237, 24.364], [9.122, 4.358, 22.89], [5.471, 4.088, 20.594], [7.372, 1.694, 23.988], [3.87, 10.72, 22.602], [7.546, 4.08, 18.925], [5.595, 6.829, 20.39], [5.621, 9.608, 22.891], [3.848, 2.664, 20.379], [7.367, 2.947, 22.405], [3.902, 6.164, 18.562], [5.655, 10.493, 19.128], [9.122, 5.796, 24.416], [9.156, 9.319, 20.744], [7.372, 5.473, 22.6], [3.767, 9.304, 18.756], [4.83, 8.181, 14.943], [0.443, 7.471, 14.199], [3.78, 2.283, 15.998], [7.166, 1.317, 18.781], [9.263, 4.148, 20.799], [5.56, 9.305, 20.774], [0.964, 2.641, 16.73], [0.988, 3.51, 14.649], [0.415, 6.59, 18.637], [3.587, 5.137, 12.068], [9.076, 10.66, 18.817], [4.021, 6.153, 15.78], [9.756, 2.03, 16.081], [6.665, 2.514, 14.175], [8.3, 1.064, 14.645], [8.371, 10.42, 16.651], [3.58, 9.743, 16.171], [5.719, 9.902, 17.04], [1.787, 7.345, 11.72], [2.012, 0.508, 17.028], [7.068, 4.68, 13.25], [0.539, 6.907, 16.315]]}, "run_times": ["melt and quench of 2 cells with the learned potential PET-MAD, 64 runs (166 atoms): 2,301 to 6,951 s each on 4 vCPUs (AMD EPYC, Intel Xeon).", "r²SCAN relaxation in VASP, 128 runs (166 atoms): 1,410 to 22,341 s each on 16 vCPUs (AMD EPYC, Intel Xeon).", "HSE06 single point in VASP, 4 runs (166 atoms): 1,555 to 2,785 s each on 16 vCPUs (AMD EPYC, Intel Xeon)."]}